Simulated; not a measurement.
{"material": "Au(001) on ZrO₂(−111) (baddeleyite structure)", "family": "metal films on oxides and halides", "design": {"metal": "Au(001)", "substrate": "ZrO2(-111)"}, "interface": "Au(001) on ZrO₂(−111) (baddeleyite structure)", "metal_structure": "fcc", "model": "A clean film on a clean face, at 0 K. It is strained to a common cell with at least six of its atoms to a layer, and never to a smaller one or a multiple of that, even where the two lattices match, so it usually meets the face at many different sites. The work of adhesion is the work to part them, or twice the metal's surface energy if that is less. The contact angle follows from it by the Young–Dupré equation.", "method": "r²SCAN+rVV10 with PAW at 450 eV, in the DFT code. The learned potential PET-MAD searched for the face's reconstruction and the film's placing, and DFT relaxed the lowest that it found, with the ceramic's lower half held and the film's outer layers rigid. There is no dipole correction. Each material's crystal and surface energy, and an insulator's band edges, were calculated once beforehand, and aren't among this design's timed runs.", "check_against_measurements": {"summary": "The work of adhesion was compared with published wetting, mostly read at second hand (Harding 1970, Ogino 1973, Li 1992, Gladkikh 2015, and others). Nearly all is of liquid drops, whose works were divided by 0.78, the median ratio of the liquids' measured tensions to the calculated surface energies. On 46 pairs, changes were 0.73 J/m² off, against 0.84 for predicting none, but changes of substrate alone were no better than predicting none, and Fe, Co and Ni on silica came out about 1 J/m² too low. So the least change is supported only for a change of metal. A single contact angle, fitted to all pairs, does better, at 0.60. Pairs that reacted in the laboratory were left out, though some are allowed here, such as Ti on MgO. The angle was not scored, and the height and the barrier are unchecked. Three pairs that were found later, on Y₂O₃ and BaTiO₃, were missed by 0.4 to 0.6 J/m², and leave those figures nearly as they are. Only 16 of the listed crystals were compared, so the rest are unchecked, as are films of Sb, Bi and compounds.", "properties": {"work of adhesion": {"bar": "missed, with an error in a change of 0.73 J/m² where at most 0.45 was allowed, and 73% of signs right where 80% were needed", "least_change_taken_as_resolved": "0.8 J/m²"}}, "failed": {"a work of adhesion's change between two substrates": "an error in a change of 0.68 J/m², against a bar of 0.45 and 0.60 for predicting no change"}}, "known_limit": "The work to part is the strained film's, while the metal's surface energy is the unstrained one. The contact angle, the cap on the work of adhesion and any interface energy therefore mix the two, and may be biased where the strain changes the film's area by over 5%, as it does in this cell. The size of that bias wasn't calculated.", "work_of_adhesion_J_per_m2": 0.83, "work_to_part_J_per_m2": 0.83, "work_to_part_before_sides_relax_J_per_m2": 0.96, "work_to_part_by_PET_MAD_J_per_m2": 0.4, "given_back_as_sides_relax_J_per_m2": {"film": 0.03, "ceramic": 0.1}, "contact_angle_degrees": 114, "metal_surface_energy_J_per_m2": 1.39, "ceramic_surface_energy_mean_of_both_faces_J_per_m2": 1.38, "first_layer_above_highest_ceramic_atom_angstrom": 1.95, "first_layer_to_nearest_ceramic_atom": {"Au–O": {"least_angstrom": 2.21, "mean_angstrom": 2.74, "film_atoms": 10, "film_atoms_near_the_least": 3, "near_means_within_angstrom": 0.35}, "Au–Zr": {"least_angstrom": 3.04, "mean_angstrom": 3.4, "film_atoms": 10, "film_atoms_near_the_least": 6, "near_means_within_angstrom": 0.35}}, "in_the_top_angstrom_of_a_cell_of_the_bare_face": "4 O and 1 Zr", "area_angstrom2": 88.7, "film_principal_strains": [0.0447, 0.01], "angle_as_laid_between_film_shortest_in_plane_bond_and_face_shortest_repeat_degrees": 26.1, "k_mesh": [4, 2, 1], "electron_barrier_with_HSE06_edges_eV": 1.83, "ceramic_HSE06_gap_on_its_mesh_eV": 5.23, "barrier_range_over_the_middle_atoms_eV": 0.76, "barrier_definition": "The bulk's HSE06 conduction edge, lined up on the electrostatic potential at the slab's middle atoms, less the slab's r²SCAN+rVV10 Fermi level. The range is the span of those atoms' line-ups. That span is between single sites of a thin, relaxed slab, and isn't the mean's error. In 173 test designs the innermost atoms alone moved the mean by at most about 0.25 eV.", "bulk_HSE06_and_r2SCAN_edges_seconds_on_16_CPUs": 103, "crystals": ["ZrO₂ is indexed in P21/c, with a = 5.131 Å, b = 5.232 Å, c = 5.290 Å, β = 99.2°, as DFT relaxed it."], "structure_relaxed_by_PET_MAD": {"cell_angstrom": [[6.755, 0.0, 0.0], [-0.245, 13.131, 0.0], [0.0, 0.0, 27.848]], "elements": ["O", "O", "O", "O", "O", "O", "Zr", "Zr", "O", "O", "Zr", "Zr", "Zr", "Zr", "O", "O", "Zr", "Zr", "O", "O", "O", "O", "O", "O", "O", "O", "O", "O", "O", "O", "Zr", "Zr", "O", "O", "Zr", "Zr", "Zr", "Zr", "O", "O", "Zr", "Zr", "O", "O", "O", "O", "O", "O", "O", "O", "O", "O", "O", "O", "Zr", "Zr", "O", "O", "Zr", "Zr", "Zr", "Zr", "O", "O", "Zr", "Zr", "O", "O", "O", "O", "O", "O", "Au", "Au", "Au", "Au", "Au", "Au", "Au", "Au", "Au", "Au", "Au", "Au", "Au", "Au", "Au", "Au", "Au", "Au", "Au", "Au", "Au", "Au", "Au", "Au", "Au", "Au", "Au", "Au", "Au", "Au", "Au", "Au", "Au", "Au", "Au", "Au", "Au", "Au", "Au", "Au"], "positions_angstrom": [[1.728, 1.572, 5.5], [4.982, 8.137, 5.5], [4.702, 2.448, 5.938], [1.202, 9.013, 5.938], [3.224, 5.801, 6.017], [6.479, 12.367, 6.017], [6.711, 1.498, 6.373], [3.211, 8.064, 6.373], [0.113, 3.634, 6.358], [3.368, 10.199, 6.358], [4.855, 4.407, 6.643], [1.355, 10.973, 6.643], [1.436, 5.115, 6.913], [4.691, 11.681, 6.913], [6.225, 6.0, 6.698], [2.725, 12.566, 6.698], [3.099, 1.501, 6.938], [6.354, 8.067, 6.938], [2.896, 3.671, 7.44], [6.15, 10.236, 7.44], [5.1, 0.525, 7.634], [1.6, 7.091, 7.634], [1.13, 1.45, 7.989], [4.385, 8.015, 7.989], [5.102, 4.09, 8.623], [1.602, 10.656, 8.623], [1.15, 4.805, 9.0], [4.405, 11.371, 9.0], [3.37, 1.708, 9.226], [-0.13, 8.273, 9.226], [3.125, 3.917, 9.546], [6.38, 10.483, 9.546], [3.343, 5.962, 9.634], [-0.157, 12.528, 9.634], [4.875, 0.29, 9.808], [1.375, 6.855, 9.808], [1.389, 0.954, 9.969], [4.644, 7.52, 9.969], [6.186, 1.866, 10.133], [2.684, 8.427, 10.139], [6.381, 3.899, 10.241], [2.88, 10.464, 10.244], [6.172, 6.109, 10.57], [2.671, 12.672, 10.573], [1.618, 3.003, 10.806], [4.873, 9.564, 10.803], [4.427, 3.736, 11.167], [0.931, 10.306, 11.162], [1.628, 6.411, 11.828], [4.88, 13.001, 11.83], [1.16, 0.72, 12.16], [4.417, 7.278, 12.164], [6.628, 4.162, 12.368], [3.132, 10.716, 12.373], [6.384, 6.337, 12.76], [2.884, 12.903, 12.769], [3.286, 1.821, 13.066], [6.547, 8.385, 13.041], [1.325, 2.711, 12.898], [4.587, 9.275, 12.9], [4.657, 3.396, 13.158], [1.156, 9.968, 13.16], [2.644, 4.22, 13.362], [5.902, 10.79, 13.34], [2.834, 6.322, 13.44], [6.098, 12.887, 13.44], [6.222, 1.99, 13.68], [2.727, 8.543, 13.696], [4.813, 5.392, 13.817], [1.317, 11.956, 13.79], [0.98, 6.22, 14.308], [4.236, 12.779, 14.307], [4.227, 5.367, 16.321], [1.579, 4.006, 16.319], [5.656, 2.791, 16.315], [3.075, 8.04, 16.284], [6.932, 6.768, 16.298], [4.154, 11.776, 16.262], [1.477, 10.555, 16.339], [5.646, 9.318, 16.241], [2.73, 14.689, 16.277], [6.933, 13.321, 16.368], [6.379, 4.76, 18.275], [3.703, 3.434, 18.305], [0.991, 2.124, 18.332], [5.013, 7.357, 18.268], [2.294, 6.072, 18.256], [6.246, 11.319, 18.277], [3.6, 10.015, 18.292], [0.927, 8.649, 18.294], [4.811, 13.898, 18.234], [2.206, 12.621, 18.263], [4.359, 5.407, 20.298], [1.682, 4.094, 20.298], [5.759, 2.781, 20.298], [2.959, 8.033, 20.298], [7.037, 6.72, 20.298], [4.237, 11.973, 20.298], [1.56, 10.66, 20.298], [5.637, 9.346, 20.298], [2.837, 14.599, 20.298], [6.914, 13.286, 20.298], [6.398, 4.75, 22.348], [3.721, 3.437, 22.348], [1.043, 2.124, 22.348], [4.998, 7.377, 22.348], [2.321, 6.064, 22.348], [6.276, 11.316, 22.348], [3.598, 10.003, 22.348], [0.921, 8.69, 22.348], [4.876, 13.942, 22.348], [2.198, 12.629, 22.348]]}, "structure_relaxed_by_DFT": {"cell_angstrom": [[6.755, 0.0, 0.0], [-0.245, 13.131, 0.0], [0.0, 0.0, 27.848]], "elements": ["O", "O", "O", "O", "O", "O", "Zr", "Zr", "O", "O", "Zr", "Zr", "Zr", "Zr", "O", "O", "Zr", "Zr", "O", "O", "O", "O", "O", "O", "O", "O", "O", "O", "O", "O", "Zr", "Zr", "O", "O", "Zr", "Zr", "Zr", "Zr", "O", "O", "Zr", "Zr", "O", "O", "O", "O", "O", "O", "O", "O", "O", "O", "O", "O", "Zr", "Zr", "O", "O", "Zr", "Zr", "Zr", "Zr", "O", "O", "Zr", "Zr", "O", "O", "O", "O", "O", "O", "Au", "Au", "Au", "Au", "Au", "Au", "Au", "Au", "Au", "Au", "Au", "Au", "Au", "Au", "Au", "Au", "Au", "Au", "Au", "Au", "Au", "Au", "Au", "Au", "Au", "Au", "Au", "Au", "Au", "Au", "Au", "Au", "Au", "Au", "Au", "Au", "Au", "Au", "Au", "Au"], "positions_angstrom": [[1.728, 1.572, 5.5], [4.982, 8.137, 5.5], [4.702, 2.448, 5.938], [1.202, 9.013, 5.938], [3.224, 5.801, 6.017], [6.479, 12.367, 6.017], [6.711, 1.498, 6.373], [3.211, 8.064, 6.373], [0.113, 3.634, 6.358], [3.368, 10.199, 6.358], [4.855, 4.407, 6.643], [1.355, 10.973, 6.643], [1.436, 5.115, 6.913], [4.691, 11.681, 6.913], [6.225, 6.0, 6.698], [2.725, 12.566, 6.698], [3.099, 1.501, 6.938], [6.354, 8.067, 6.938], [2.896, 3.671, 7.44], [6.15, 10.236, 7.44], [5.1, 0.525, 7.634], [1.6, 7.091, 7.634], [1.13, 1.45, 7.989], [4.385, 8.015, 7.989], [5.102, 4.09, 8.623], [1.602, 10.656, 8.623], [1.15, 4.805, 9.0], [4.405, 11.371, 9.0], [3.37, 1.708, 9.226], [-0.13, 8.273, 9.226], [3.125, 3.917, 9.546], [6.38, 10.483, 9.546], [3.343, 5.962, 9.634], [-0.157, 12.528, 9.634], [4.875, 0.29, 9.808], [1.375, 6.855, 9.808], [1.389, 0.954, 9.969], [4.644, 7.52, 9.969], [6.18, 1.868, 10.118], [2.677, 8.428, 10.128], [6.378, 3.896, 10.244], [2.877, 10.463, 10.247], [6.163, 6.102, 10.55], [2.661, 12.665, 10.554], [1.614, 3.006, 10.798], [4.868, 9.567, 10.793], [4.42, 3.733, 11.157], [0.928, 10.305, 11.149], [1.631, 6.378, 11.793], [4.877, 12.984, 11.798], [1.153, 0.724, 12.146], [4.411, 7.28, 12.147], [6.619, 4.148, 12.358], [3.128, 10.702, 12.365], [6.384, 6.328, 12.747], [2.885, 12.894, 12.759], [3.283, 1.82, 13.024], [6.552, 8.381, 12.985], [1.323, 2.712, 12.905], [4.592, 9.273, 12.908], [4.654, 3.388, 13.156], [1.156, 9.961, 13.153], [2.641, 4.212, 13.368], [5.9, 10.789, 13.319], [2.839, 6.324, 13.407], [6.104, 12.888, 13.415], [6.218, 1.984, 13.674], [2.715, 8.526, 13.672], [4.809, 5.389, 13.789], [1.319, 11.951, 13.774], [0.971, 6.208, 14.254], [4.233, 12.794, 14.263], [4.248, 5.386, 16.219], [1.595, 4.0, 16.196], [5.688, 2.81, 16.191], [3.095, 8.054, 16.177], [6.969, 6.844, 16.236], [4.207, 11.758, 16.212], [1.499, 10.573, 16.245], [5.666, 9.33, 16.099], [2.765, 14.696, 16.215], [6.977, 13.315, 16.296], [6.401, 4.778, 18.127], [3.73, 3.449, 18.176], [1.002, 2.141, 18.208], [5.006, 7.368, 18.15], [2.296, 6.066, 18.112], [6.259, 11.316, 18.162], [3.607, 9.986, 18.175], [0.934, 8.673, 18.183], [4.832, 13.916, 18.103], [2.24, 12.622, 18.15], [4.362, 5.409, 20.107], [1.685, 4.095, 20.107], [5.762, 2.782, 20.107], [2.962, 8.035, 20.107], [7.039, 6.722, 20.107], [4.239, 11.974, 20.107], [1.562, 10.661, 20.107], [5.639, 9.348, 20.107], [2.839, 14.6, 20.107], [6.917, 13.287, 20.107], [6.401, 4.752, 22.157], [3.723, 3.439, 22.157], [1.046, 2.126, 22.157], [5.001, 7.378, 22.157], [2.323, 6.065, 22.157], [6.278, 11.318, 22.157], [3.601, 10.004, 22.157], [0.923, 8.691, 22.157], [4.878, 13.944, 22.157], [2.201, 12.631, 22.157]]}, "run_times": ["search of a film's placings with PET-MAD (112 atoms): 81 s on 16 vCPUs (Intel Xeon).", "r²SCAN+rVV10 relaxation of a slab, 5 runs (40 to 112 atoms): 75 to 386 s each on 16 vCPUs (AMD EPYC, Intel Xeon).", "r²SCAN+rVV10 levels of a slab (112 atoms): 104 s on 16 vCPUs (AMD EPYC)."]}